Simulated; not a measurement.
{"formula": "SrAuSb", "space_group": "P-6m2", "property": "band gap", "method": {"name": "HSE06, without phonons or spin–orbit coupling, but for the values that name the coupling", "program": "dft", "known_error": "In our tests HSE06 closed several narrow gaps, of up to 0.3 eV, and an optical one of 0.75 eV. A zero can also be false where the real crystal has a lower symmetry."}, "values": {"band_gap_eV": 0.0, "band_gap_with_spin_orbit_eV": 0.0}, "structure": {"cell": {"a": 4.655, "c": 4.499}, "sites": [["Sr", "1a", 0, 0, 0], ["Au", "1d", "1/3", "2/3", 0.5], ["Sb", "1f", "2/3", "1/3", 0.5]], "relaxed_in": "r²SCAN+rVV10", "starting_structure": "a calculated one from the Alexandria database"}, "ground_state": {"method": "r²SCAN+rVV10", "program": "dft", "energy_above_hull_meV_per_atom": 41, "band_gap_eV": 0.0, "band_gap_with_spin_orbit_eV": 0.0, "magnetic_order": "none"}, "notes_on_the_results": {"notes": ["When HSE06 is made self-consistent with spin–orbit coupling, there is still no gap.", "The remaining notes are on the crystal's structure and ground state.", "The crystal lies 41 meV per atom above another structure of this formula, in space group P6_3/mmc."]}, "run_times": {"this_property": ["HSE06 single point with band energies (3 atoms, 6×6×6 k-mesh, bands at 3 k-points): 33 s on 16 vCPUs (Intel Xeon).", "r²SCAN+SOC single point with band energies (3 atoms, 392 k-points, with a search for the band edges over many further k-points): 17 s on 4 vCPUs (Intel Xeon).", "HSE06+SOC single point (3 atoms, 6×6×6 k-mesh): 69 s on 16 vCPUs (Intel Xeon).", "r²SCAN single point, 2 runs (3 atoms): 5 s (5×5×5 k-mesh) and 53 s (2,940 k-points) on 4 vCPUs (Intel Xeon).", "r²SCAN single point with band energies (3 atoms, 9×9×9 k-mesh, bands at 210 k-points): 18 s on 4 vCPUs (Intel Xeon).", "Together these used 33 vCPU-minutes."]}}